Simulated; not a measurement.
{"formula": "CaPbO3", "space_group": "Pnma", "property": "Seebeck coefficient against doping and temperature", "of": {"carriers": "electrons"}, "method": {"name": "Boltzmann equation at a constant relaxation time, on HSE06's bands with spin–orbit coupling, as our own script fitted them to its levels and r²SCAN's", "program": "The DFT code and BoltzTraP2 26.3.1", "known_error": "In our only tests with gaps over 1 eV in r²SCAN, on three oxides and TiCoSb, whose gaps reach 2.2 eV, it fell short of all 14 measured coefficients, typically by a third. Our checks add no k-points between the lines that a note describes, so a value can occasionally be off by several times what they show, above all where many bands cross near an edge, as in a supercell."}, "notes": ["Each mass is that of one parabolic band with as many electrons and the same conductivity or Seebeck coefficient.", "The values without an axis are for grains of all orientations side by side.", "While one sign of carrier conducts, the coefficient depends on how the relaxation time changes with energy, and not on its length. The second set of values has scattering in proportion to the density of states, which in doped crystals missed measurements by more, nearly always falling short, and sometimes had the wrong sign.", "The highest power factor is sought among the dopings of 10¹⁷ to 10²¹ per cm³ that give the coefficient the carriers' own sign, and leave the Fermi level within 0.5 eV of the gap.", "Doping only moves the Fermi level in the static crystal's bands, which is crude at 10²¹ per cm³. Phonon drag and polarons are left out, and whether the crystal can be so doped or so heated isn't calculated.", "The remaining notes are on the crystal's structure and ground state.", "A real form can lie above another if it is made at high pressure or temperature. DFT can also misrank two forms, as r²SCAN puts rutile above anatase, and hcp Co above bcc.", "The gap in r²SCAN is typically 20 to 30% too narrow, by our tests."], "values": {"net_doping_per_cm3": [1e+18, 1e+19, 1e+20, 1e+21], "seebeck_coefficient_microvolt_per_K": {"300 K": [-380, -192, -59, null], "600 K": [-472, -277, -110, null], "900 K": [-526, -330, -151, null]}, "seebeck_coefficient_with_scattering_by_density_of_states_microvolt_per_K": {"300 K": [-335, null, -36, null], "600 K": [-422, -229, -73, null], "900 K": [-474, -279, -106, null]}, "seebeck_coefficient_by_axis_microvolt_per_K": {"a": {"300 K": [-381, -192, -60, null], "600 K": [-473, -278, -111, null], "900 K": [-528, -331, -152, null]}, "b": {"300 K": [-379, -191, null, null], "600 K": [-470, -275, -108, null], "900 K": [-524, -328, -149, null]}, "c": {"300 K": [null, -193, -60, null], "600 K": [-473, -278, -111, null], "900 K": [-528, -331, -152, null]}}, "conductivity_over_relaxation_time_1e18_per_ohm_m_s": {"300 K": [0.066, 0.66, 6.1, null], "600 K": [0.064, 0.63, 6.0, null], "900 K": [0.061, 0.61, 5.8, null]}, "conductivity_over_relaxation_time_by_axis_1e18_per_ohm_m_s": {"a": {"300 K": [0.072, 0.71, 6.7, null], "600 K": [0.069, 0.69, 6.6, null], "900 K": [0.067, 0.67, 6.4, null]}, "b": {"300 K": [0.068, 0.67, 6.1, null], "600 K": [0.064, 0.64, 5.9, null], "900 K": [0.061, 0.61, 5.8, null]}, "c": {"300 K": [null, 0.59, 5.5, null], "600 K": [0.057, 0.57, 5.5, null], "900 K": [0.056, 0.55, 5.3, null]}}, "undoped_seebeck_coefficient_microvolt_per_K": {"900 K": -497}, "undoped_seebeck_coefficient_with_scattering_by_density_of_states_microvolt_per_K": {"900 K": -951}, "undoped_seebeck_coefficient_by_axis_microvolt_per_K": {"a": {"900 K": -476}, "b": {"900 K": -479}, "c": {"900 K": -545}}, "undoped_conductivity_over_relaxation_time_1e18_per_ohm_m_s": {"900 K": 0.0002}, "undoped_conductivity_over_relaxation_time_by_axis_1e18_per_ohm_m_s": {"a": {"900 K": 0.00023}, "b": {"900 K": 0.0002}, "c": {"900 K": 0.00018}}, "undoped_carriers_of_each_sign_per_cm3": {"900 K": 2500000000000000.0}, "fermi_level_above_the_conduction_band_bottom_eV": {"300 K": [-0.05, 0.02, 0.18, null], "600 K": [-0.15, -0.03, 0.16, null], "900 K": [-0.28, -0.1, 0.14, null]}, "conductivity_mass_in_electron_masses": {"300 K": [0.42, 0.43, 0.46, null], "600 K": [0.44, 0.45, 0.47, null], "900 K": [0.46, 0.46, 0.48, null]}, "seebeck_mass_in_electron_masses": {"300 K": [0.41, 0.42, 0.43, null], "600 K": [0.42, 0.42, 0.44, null], "900 K": [0.43, 0.43, 0.44, null]}, "highest_power_factor_over_relaxation_time_1e10_W_per_m_K2_s": {"300 K": 2.6, "600 K": 7.4, "900 K": 13}, "doping_at_that_power_factor_per_cm3": {"300 K": 2e+19, "600 K": 7e+19, "900 K": 1e+20}, "seebeck_coefficient_at_that_power_factor_microvolt_per_K": {"300 K": -130, "600 K": -131, "900 K": -131}, "gap_of_these_bands_eV": 1.7}, "structure": {"cell": {"a": 5.91, "b": 8.172, "c": 5.664}, "sites": [["Ca", "4c", 0.0607, 0.25, 0.4819], ["Pb", "4a", 0, 0, 0], ["O", "4c", 0.4406, 0.25, 0.6267], ["O", "8d", 0.1953, 0.5666, 0.6904]], "relaxed_in": "r²SCAN", "starting_structure": "a calculated one from the Materials Project"}, "ground_state": {"method": "r²SCAN", "program": "dft", "energy_above_hull_meV_per_atom": 17, "magnetic_order": "none"}, "notes_on_the_results": {"notes": ["The bands are r²SCAN's, corrected by a fit to HSE06's own levels at 38 k-points. Near the edges the fit misses a point that is left out of it by about 8 meV, on average.", "The bands have a gap of 1.70 eV, against a gap of 1.21 eV in r²SCAN with spin–orbit coupling.", "Within 0.3 eV of their bottom, the conduction bands have minima at Γ (one valley).", "The sums count the calculated bands' states within 1.2 eV of the band edges, with BoltzTraP2's limit on the Fermi function's argument (fd._FD_XMAX) set to 60. For the second set, our script finds the mean squared velocity at each energy in bins of 0.005 meV, on up to eight randomly shifted k-meshes.", "BoltzTraP2 interpolated the bands from 536 k-points that symmetry leaves distinct, and misses further points near the edges by about 3 meV. The crystal's lattice planes lie up to 8.2 Å apart, so each k-point near a band edge was put on a line of 12 across the zone, at right angles to those planes. As a check, the sums were repeated with lines of half as many, and with a Fourier series that is smoother from one line to the next, each time with other random shifts. That changes the given tables of Seebeck coefficients and conductivities by 5% or less, with a coefficient's size taken as at least 86 μV/K and at most 500. Any that it changes by over 5%, or doesn't give, is null, as is an axis's coefficient wherever its conductivity is. So is any mass or power factor that rests on one, or itself changes by over 10%, or whose best doping isn't settled.", "The undoped values hang on the gap, and the coefficient above all on the assumption that electrons and holes have the same relaxation time. At 900 K they hold only for a perfect crystal, since a real one's defects can outnumber so few carriers. At 300 and 600 K so few carriers cross the gap that they aren't given.", "A Seebeck coefficient is also null where the Fermi level would lie over 0.5 eV beyond the gap, which wasn't calculated.", "The remaining notes are on the crystal's structure and ground state.", "The crystal lies 17 meV per atom above another structure of this formula, one from OQMD in space group R-3."]}, "run_times": {"this_property": ["r²SCAN+SOC single point with band energies, 7 runs (20 atoms, 36 k-points): from 16 s (bands at 8 k-points) to 37 s (bands at 48 k-points) on 16 vCPUs (AMD EPYC), summing to 2.9 min.", "Gaussian-process model of a hybrid's correction to the bands, 3 runs: 1 to 2 s each on 4 vCPUs (Intel Xeon), summing to 4 s.", "HSE06+SOC single point with band energies, 3 runs (20 atoms, 18 k-points, light settings): from 65 s to 87 s (both of those: bands at 9 k-points) on 32 vCPUs (AMD EPYC), summing to 4.0 min.", "r²SCAN+SOC single point with band energies, 4 runs (20 atoms, 36 k-points): from 51 s to 2.8 min (both of those: bands at 92 k-points) on 16 vCPUs (Intel Xeon), summing to 7.5 min.", "BoltzTraP2, band interpolation and Boltzmann transport, 3 runs (20 atoms, 16 bands): from 11 s (536 irreducible k-points) to 13 s (334 irreducible k-points) on 4 vCPUs (AMD EPYC), summing to 36 s.", "BoltzTraP2, band interpolation and search for valleys (20 atoms, 16 bands, 173 irreducible k-points): 2 s on 4 vCPUs (AMD EPYC).", "Together these used 4.9 vCPU-hours."]}}